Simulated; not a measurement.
{"formula": "FeTiTaO6", "space_group": "P4_2nm", "property": "infrared spectrum", "method": {"name": "r²SCAN+U (U = 2.5 eV on Fe and 1.4 eV on Ti), from the harmonic vibrations at Γ and the Born charges, with those charges from Berry phases, and with the electronic permittivity in HSE06", "program": "dft", "known_error": "In our tests of r²SCAN on 200 measured infrared and Raman lines of 41 crystals, half of the frequencies were within 1.6% and nine in ten within 7%, soft ones worst, but no intensity was compared with a measurement; none of those tests was on a magnet."}, "notes": ["In our tests HSE06's electronic permittivity was 5% below the measured one in MnO, and 7 to 25% below PBEsol+U's in four oxides.", "By symmetry, the optical modes are 3B1 + 9B2, seen in Raman spectra alone; 8A1 + 14E, seen in both Raman and infrared spectra; and 3A2, seen in neither.", "Only a few kinds of bond are examined in naming a mode's motion, so it may also stretch others.", "The magnetic order has less symmetry than the atoms, and the modes are averaged over its domains, so any splitting that it causes is left out.", "The lines are at their harmonic, transverse frequencies. Stability away from Γ wasn't calculated. Intensities are areas, averaged over directions and for a mole of the formula as it's written. A relative one has the largest as 100, and is null where symmetry forbids the line. Brackets give the direction of the field that is absorbed. Only the main shares of the kinetic energy are given.", "The values leave out spin–orbit coupling.", "The remaining notes are on the crystal's structure and ground state.", "In our tests on oxides, the gap in r²SCAN with a U missed measured ones by 0.5 eV on average, and was about as often too wide as too narrow.", "r²SCAN+U can choose the wrong magnetic order, or give one to a crystal that really has none."], "caution": "Some of these results are doubtful; see the notes after them.", "values": {"infrared_active_lines": 22, "strongest_line_cm-1": 189, "its_intensity_km_per_mol": 5378, "total_intensity_km_per_mol": 16497, "highest_polar_longitudinal_frequency_cm-1": 816, "lines": [{"frequency_cm-1": 40, "symmetry": "E (⊥ c)", "relative_intensity": 0, "raman_active": true, "kinetic_energy": "Ta 76%, Ti 22%"}, {"frequency_cm-1": 117, "symmetry": "B2", "relative_intensity": null, "raman_active": true, "kinetic_energy": "Ta 63%, Fe 21%"}, {"frequency_cm-1": 131, "symmetry": "E (⊥ c)", "relative_intensity": 0, "raman_active": true, "kinetic_energy": "Fe 66%, Ti 26%"}, {"frequency_cm-1": 142, "symmetry": "B1", "relative_intensity": null, "raman_active": true, "kinetic_energy": "O 100%"}, {"frequency_cm-1": 189, "symmetry": "E (⊥ c)", "relative_intensity": 100, "raman_active": true, "kinetic_energy": "O 71%, Ta 27%"}, {"frequency_cm-1": 218, "symmetry": "A2", "relative_intensity": null, "raman_active": false, "kinetic_energy": "O 100%"}, {"frequency_cm-1": 225, "symmetry": "A2", "relative_intensity": null, "raman_active": false, "kinetic_energy": "O 100%"}, {"frequency_cm-1": 226, "symmetry": "E (⊥ c)", "relative_intensity": 20, "raman_active": true, "kinetic_energy": "Fe 67%, Ta 19%"}, {"frequency_cm-1": 230, "symmetry": "A1 (∥ c)", "relative_intensity": 95, "raman_active": true, "kinetic_energy": "O 74%, Ta 21%"}, {"frequency_cm-1": 256, "symmetry": "E (⊥ c)", "relative_intensity": 2, "raman_active": true, "kinetic_energy": "O 86%"}, {"frequency_cm-1": 260, "symmetry": "B2", "relative_intensity": null, "raman_active": true, "kinetic_energy": "Fe 42%, Ta 27%, O 16%"}, {"frequency_cm-1": 281, "symmetry": "E (⊥ c)", "relative_intensity": 9, "raman_active": true, "kinetic_energy": "Ti 68%, O 16%"}, {"frequency_cm-1": 290, "symmetry": "A1 (∥ c)", "relative_intensity": 9, "raman_active": true, "kinetic_energy": "Fe 64%, Ta 26%"}, {"frequency_cm-1": 308, "symmetry": "E (⊥ c)", "relative_intensity": 0, "raman_active": true, "kinetic_energy": "O 76%"}, {"frequency_cm-1": 322, "symmetry": "E (⊥ c)", "relative_intensity": 0, "raman_active": true, "kinetic_energy": "O 38%, Ti 32%, Fe 20%"}, {"frequency_cm-1": 348, "symmetry": "B2", "relative_intensity": null, "raman_active": true, "kinetic_energy": "Ti 48%, Fe 27%, O 25%"}, {"frequency_cm-1": 352, "symmetry": "B1", "relative_intensity": null, "raman_active": true, "kinetic_energy": "O 100%"}, {"frequency_cm-1": 362, "symmetry": "A1 (∥ c)", "relative_intensity": 3, "raman_active": true, "kinetic_energy": "Ti 75%, Fe 20%"}, {"frequency_cm-1": 386, "symmetry": "B1", "relative_intensity": null, "raman_active": true, "kinetic_energy": "O 100%"}, {"frequency_cm-1": 397, "symmetry": "E (⊥ c)", "relative_intensity": 0, "raman_active": true, "kinetic_energy": "O 98%", "motion": "stretches Ti–O"}, {"frequency_cm-1": 404, "symmetry": "E (⊥ c)", "relative_intensity": 5, "raman_active": true, "kinetic_energy": "O 97%"}, {"frequency_cm-1": 417, "symmetry": "B2", "relative_intensity": null, "raman_active": true, "kinetic_energy": "O 98%"}, {"frequency_cm-1": 429, "symmetry": "A2", "relative_intensity": null, "raman_active": false, "kinetic_energy": "O 100%"}, {"frequency_cm-1": 438, "symmetry": "E (⊥ c)", "relative_intensity": 4, "raman_active": true, "kinetic_energy": "O 98%"}, {"frequency_cm-1": 487, "symmetry": "E (⊥ c)", "relative_intensity": 0, "raman_active": true, "kinetic_energy": "O 95%", "motion": "stretches Ta–O and Ti–O"}, {"frequency_cm-1": 492, "symmetry": "A1 (∥ c)", "relative_intensity": 0, "raman_active": true, "kinetic_energy": "O 100%"}, {"frequency_cm-1": 498, "symmetry": "E (⊥ c)", "relative_intensity": 56, "raman_active": true, "kinetic_energy": "O 88%", "motion": "stretches Ta–O"}, {"frequency_cm-1": 524, "symmetry": "A1 (∥ c)", "relative_intensity": 0, "raman_active": true, "kinetic_energy": "O 100%"}, {"frequency_cm-1": 537, "symmetry": "B2", "relative_intensity": null, "raman_active": true, "kinetic_energy": "O 93%", "motion": "stretches Ti–O"}, {"frequency_cm-1": 563, "symmetry": "E (⊥ c)", "relative_intensity": 0, "raman_active": true, "kinetic_energy": "O 99%", "motion": "stretches Ta–O"}, {"frequency_cm-1": 611, "symmetry": "B2", "relative_intensity": null, "raman_active": true, "kinetic_energy": "O 100%", "motion": "stretches Ta–O"}, {"frequency_cm-1": 626, "symmetry": "A1 (∥ c)", "relative_intensity": 0, "raman_active": true, "kinetic_energy": "O 100%", "motion": "stretches Ta–O"}, {"frequency_cm-1": 683, "symmetry": "B2", "relative_intensity": null, "raman_active": true, "kinetic_energy": "O 81%", "motion": "stretches Ti–O"}, {"frequency_cm-1": 686, "symmetry": "A1 (∥ c)", "relative_intensity": 0, "raman_active": true, "kinetic_energy": "O 100%"}, {"frequency_cm-1": 703, "symmetry": "B2", "relative_intensity": null, "raman_active": true, "kinetic_energy": "O 87%", "motion": "stretches Ta–O"}, {"frequency_cm-1": 808, "symmetry": "A1 (∥ c)", "relative_intensity": 0, "raman_active": true, "kinetic_energy": "O 100%", "motion": "stretches Ta–O"}, {"frequency_cm-1": 841, "symmetry": "B2", "relative_intensity": null, "raman_active": true, "kinetic_energy": "O 97%", "motion": "stretches Ta–O and Ti–O"}]}, "structure": {"cell": {"a": 4.654, "c": 9.057}, "sites": [["Fe", "2a", 0, 0, 0], ["Ti", "2a", 0, 0, 0.3319], ["Ta", "2a", 0, 0, 0.6661], ["O", "4c", 0.1928, 0.1928, 0.4977], ["O", "4c", 0.1971, 0.1971, 0.1698], ["O", "4c", 0.2004, 0.2004, 0.8282]], "relaxed_in": "r²SCAN+U (U = 2.5 eV on Fe and 1.4 eV on Ti)", "starting_structure": "a calculated one from the Materials Project"}, "ground_state": {"method": "r²SCAN+U", "program": "dft", "energy_above_hull_meV_per_atom": 14, "magnetic_order": "antiferromagnetic"}, "notes_on_the_results": {"notes": ["The second strongest line, at 230 cm⁻¹, is 95% as strong as the strongest, so a small error could make them change places.", "The Born charges, as means over directions and each element's atoms, are 4.27 for Fe, 6.32 for Ti, 7.53 for Ta and −3.02 for O. A line's dipole needn't follow from the mean Born charges, since their principal values run from −4.99 to −1.30 for O."]}, "run_times": {"this_property": ["r²SCAN+U finite-difference Γ-point phonons with their ground state (36 atoms, 54 k-points, spin-polarised): 61 min on 16 vCPUs (Intel Xeon).", "r²SCAN+U single point with Berry-phase polarisation, 55 runs (36 atoms, 112 k-points, spin-polarised): 42 s to 2.5 min each on 16 vCPUs, summing to 80 min.", "HSE06 single point (36 atoms, 12 k-points, spin-polarised): 52 s on 16 vCPUs (AMD EPYC).", "HSE06 DFPT permittivity and Born charges with their ground state (36 atoms, 12 k-points, further k-points of its own for the field's response, spin-polarised): 9.7 min on 32 vCPUs (Intel Xeon).", "Together these used 43 vCPU-hours."]}}